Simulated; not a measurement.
{"step": "HCN* → CN* + H*", "face": "Ni₂Al₃(10-11)", "about": "Part of a network of reactions for the thermal atomic layer deposition of Ni2Al3 on itself. The slab was cut from the crystal at rev-vdW-DF2's lattice (a = 4.023, c = 4.895 Å), and is 8.5 Å thick, with its lowest 56% of atoms held and Al outermost. In rev-vdW-DF2 it had the lowest surface energy of 27 endings of 9 low-index faces that aren't polar, each in its smallest cell, at chemical potentials midway between those of the film's equilibria with its two neighbouring solids. In rev-vdW-DF2's tests of this slab with Cl, CO and an adatom, a finer k-mesh than the energies' moved an energy of adsorption by up to 0.01 eV (0.9%), a wider cell (where the site was the same) by 0.01 eV (0.9%), and more held layers by 0.04 eV (2.9%), where the percentages are of those energies' mean size.", "method": "Plane-wave PAW DFT in our DFT code. rev-vdW-DF2 made the structures and vibrations, from starts that learned potentials proposed, and r²SCAN+rVV10, optB88-vdW and RPBE are single points on those structures. optB88-vdW is close kin to rev-vdW-DF2, so their agreement shows little, and RPBE has no dispersion, so it binds large fragments too weakly. A star marks what is adsorbed. Each fragment is alone in its cell on a clean face, where a film that grows is crowded and rough. Energies are electronic, with no zero-point energy unless they say so. The slab is Al60Ni30, with its lowest 50 atoms held, in a cell of 1.21 nm² by 25 Å, with a dipole correction. Its k-mesh is 2×2 shifted for structures and 3×3 for energies, which are extrapolated from a Gaussian smearing of 0.2 eV. Each energy had a search for lower electronic states. rev-vdW-DF2's also tested for a magnet, and the other methods have spin only where it found one. Wavenumbers are with the slab held still, so by the reduced mass the stretch of a bond to one of its atoms is too low, by up to about half where that atom is much the lighter. Reactants and products are each at their lowest found, and apart, from runs that aren't among those timed here. Free molecules and solids were relaxed in rev-vdW-DF2 too, in cells and meshes of their own, and each method has one cutoff for them and the slab. Atoms count as bonded within 1.22 times the sum of their covalent radii plus 0.1 Å, and hollows of different stacking aren't told apart.", "search": "The learned potential PET-MAD began 18 scans and 40 guesses with the bonds half made, and refined the lowest, which it also tried at 24 other places. Another learned potential climbed from 32 copies of the lowest tops. DFT tried 2 of the lowest paths, and a lower one may exist. Moves between sites and conformers are taken to be faster than the step. One calculator jumped between all these structures, which is the likely cause of any warning on its trajectory's energy.", "known_errors": ["Against 15 barriers of small molecules on Ru, Rh, Ir and NiAl, derived from measurements (three are those of functionals that match molecular beams, one of them RPBE), the mean absolute error was 0.41 eV (46% of the mean size) in rev-vdW-DF2, 0.50 (55%) in r²SCAN+rVV10, 0.35 (39%) in optB88-vdW and 0.16 (18%) in RPBE. On average rev-vdW-DF2 put the 7 from the gas 0.56 eV (77%) too low, the 5 splittings on the surface 0.29 eV (31%) too low and the 3 recombinations 0.28 eV (22%) too high. In rev-vdW-DF2, 29 differences between them of over 0.2 eV (0.87 on average) were 58% off, and 86% had the right sign. So rev-vdW-DF2 missed our pass mark (0.2 eV and 25%, with differences under 50% off and 85% right in sign). RPBE met it. Trends between faces are barely tested. No measured case had a halogen, a precursor or a large ligand, or was on Mo or a silicide.", "A random 162 steps were searched again on PET-MAD alone, about three times as hard and from another seed. In rev-vdW-DF2 its top was over 0.1 eV lower (about 14% of a typical barrier) in 24, and that much higher in 11. Only 10 of the lower ones were converged saddles that lead to the products, and those were at most 0.5 eV lower.", "As a test of the program alone, VASP made r²SCAN+rVV10 single points on the same structures for 1099 steps of smaller fragments without spin. Its barriers differed from our DFT code's by a mean 0.004 eV (0.6% of their mean size), and by at most 0.03."], "outcome": "The top is a saddle that was converged on DFT's forces, with a negative curvature along its mode. DFT relaxations from its two sides gave the structures before and after it. Those could stop at 0.05 eV/Å, so either may be a shelf and no true minimum.", "top_above_the_reactants_eV": {"rev-vdW-DF2": 1.4, "r²SCAN+rVV10": 1.43, "optB88-vdW": 1.41, "RPBE": 1.42, "range": "0.03 eV, 2% of their mean size (0.03 eV without RPBE)"}, "top_above_the_free_molecule_eV": {"rev-vdW-DF2": -1.07, "r²SCAN+rVV10": -1.24, "optB88-vdW": -1.13, "RPBE": -0.32, "range": "0.92 eV, 98% of their mean size (0.17 eV without RPBE)", "signs": "agree"}, "reaction_energy_eV": {"rev-vdW-DF2": 0.49, "r²SCAN+rVV10": 0.53, "optB88-vdW": 0.44, "RPBE": 0.5, "range": "0.09 eV, 18% of their mean size (0.09 eV without RPBE)", "signs": "agree"}, "rates": {"about": "By transition-state theory, at kT/h over the highest in free energy of the top and the two sides, with no tunnelling, diffusion or count of equivalent paths. Where two fragments meet, a constant is per site, and is to be multiplied by both coverages. The adsorbate's atoms vibrate harmonically on a rigid slab, with imaginary modes and those under 50 cm⁻¹ raised to that, which understates the entropy of what is loosely bound.", "°C": [200, 300, 400], "forward": {"rev-vdW-DF2_zero_point_change_to_the_top_eV": -0.16, "rev-vdW-DF2_prefactor_over_the_top_at_300_°C_per_s": "1.5e+13", "log10_rate_constant_per_s": {"rev-vdW-DF2": [-0.1, 2.3, 4.0], "r²SCAN+rVV10": [-0.4, 2.0, 3.8], "optB88-vdW": [-0.2, 2.2, 3.9], "RPBE": [-0.3, 2.1, 3.8], "range": [0.3, 0.3, 0.2], "range_without_RPBE": [0.3, 0.3, 0.2]}}, "backward": {"rev-vdW-DF2_zero_point_change_to_the_top_eV": -0.05, "rev-vdW-DF2_prefactor_over_the_top_at_300_°C_per_s": "8.3e+12", "log10_rate_constant_per_s": {"rev-vdW-DF2": [3.7, 5.3, 6.5], "r²SCAN+rVV10": [3.8, 5.4, 6.6], "optB88-vdW": [3.0, 4.8, 6.0], "RPBE": [3.6, 5.3, 6.4], "range": [0.8, 0.6, 0.6], "range_without_RPBE": [0.8, 0.6, 0.6]}}, "from_the_gas": {"about": "Of an ideal gas that is trapped at every collision, and then either leaves or takes this step, on 15 sites a nm².", "collisions_per_site_and_s_at_10_Pa": [16000.0, 14000.0, 13000.0], "log10_chance_per_collision": {"rev-vdW-DF2": [0.0, 0.0, 0.0], "r²SCAN+rVV10": [0.0, 0.0, 0.0], "optB88-vdW": [0.0, 0.0, 0.0], "RPBE": [-0.1, -0.4, -0.8], "range": [0.1, 0.4, 0.8], "range_without_RPBE": [0.0, 0.0, 0.0]}}}, "in_rev-vdW-DF2": {"apart": {"HCN*": "C to 2 Al; N to 2 Al", "CN*": "C to 2 Al; N to 2 Al", "H*": "H to 1 Al"}, "along_the_path": {"before": {"eV_against_the_top_on_the_structures_mesh": -1.4, "parting_C1–H2_Å": 1.1, "bonded": "C to 2 Al; N to 2 Al"}, "top": {"eV_against_the_top_on_the_structures_mesh": 0.0, "parting_C1–H2_Å": 1.79, "bonded": "C to 4 Al; H to 1 Al; N to 2 Al"}, "after": {"eV_against_the_top_on_the_structures_mesh": -0.77, "parting_C1–H2_Å": 3.04, "bonded": "C to 2 Al; H to 2 Al; N to 2 Al"}}, "at_the_top": {"bonds_to_the_slab_Å": {"C1–Al(s)": [1.99, 2.04, 2.46, 2.54], "H2–Al(s)": [1.71], "N3–Al(s)": [1.9, 1.95]}, "own_bonds_Å": {"C1–N3": 1.32}, "bader_charge_e": -2.74, "bader_charges_e": {"C1": -0.55, "H2": -0.47, "N3": -1.72}, "work_function_eV": {"clean": 3.87, "with_it": 4.16}, "largest_move_of_a_slab_atom_Å": 0.39, "wavenumbers_cm-1": "751i 270 310 430 461 506 603 1241 1452", "structure_Å": "C1 0.00 0.00 0.96; H2 0.75 1.38 1.81; N3 -1.26 -0.26 1.25; Al(s) 1.41 -1.06 0.03; Al(s) -2.17 0.98 0.07; Al(s) 0.71 1.72 0.14; Al(s) -1.49 -1.75 0.11"}}, "notes": ["No barrier was sought between the gas and its adsorbed state."], "run_times": ["a search for a fragment's poses with the learned potential PET-MAD (93 atoms): 152 s on 16 vCPUs (Intel Xeon).", "a search for a step's saddles with the learned potential PET-MAD (93 atoms): 426 s on 16 vCPUs (Intel Xeon).", "rev-vdW-DF2 search for a saddle and its ends in our DFT code, with the learned potential PET-MAD choosing the steps (93 atoms): 509 s on 16 vCPUs (AMD EPYC).", "rev-vdW-DF2 relaxation of a slab in our DFT code (90 atoms): 31 s on 16 vCPUs (AMD EPYC).", "rev-vdW-DF2 single point on a slab in our DFT code, with a search for lower electronic states, 3 runs (90 to 93 atoms): 43 to 650 s each on 16 vCPUs (AMD EPYC, Intel Xeon).", "r²SCAN+rVV10 single point on a slab in our DFT code, with a search for lower electronic states, 2 runs (90 to 93 atoms): 135 to 155 s each on 16 vCPUs (AMD EPYC).", "optB88-vdW single point on a slab in our DFT code, with a search for lower electronic states, 2 runs (90 to 93 atoms): 32 to 64 s each on 16 vCPUs (AMD EPYC).", "RPBE single point on a slab in our DFT code, with a search for lower electronic states, 2 runs (90 to 93 atoms): 38 to 42 s each on 16 vCPUs (AMD EPYC).", "searches for saddles and their ends with a learned potential, and not DFT (93 atoms): 21 s on one shared H100.", "rev-vdW-DF2 force constants of an adsorbate by finite differences in our DFT code (93 atoms): 346 s on 16 vCPUs (AMD EPYC)."]}